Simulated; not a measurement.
{"formula": "ZnAlON", "space_group": "Pmc2_1", "property": "surface energy and band edges", "of": {"face": "(0 1 1)", "terminations": ["half a plane of Zn, with O at 0.54 Å beneath it as cut", "half a plane of Zn, with N at 0.84 Å beneath it as cut"]}, "method": {"name": "r²SCAN on a slab", "program": "dft"}, "notes": ["The cut leaves half of one plane on each side, and a face that ends in a whole plane can have very different values.", "The cut breaks 8.5 Zn–N (1.97 Å), 4.2 Al–O (1.82 Å) and 4.2 Zn–O (2.11 Å) bonds per nm², for the two new faces together.", "The slab's two sides differ, so its energy and stress are their means, and any pair of numbers is in the order of the terminations.", "The slab is bare and stoichiometric. A learned potential (PET-OMat) chose its cut.", "The remaining notes are on the crystal's structure and ground state.", "The gap of an oxide of Zn, Cd, In or tetravalent Sn in r²SCAN is often half the real one."], "caution": "Some of these results are doubtful; see the notes after them.", "structure": {"cell": {"a": 3.146, "b": 5.514, "c": 5.084}, "sites": [["Zn", "2a", 0, 0.1504, 0], ["Al", "2b", 0.5, 0.3352, 0.4872], ["O", "2b", 0.5, 0.3609, 0.8456], ["N", "2a", 0, 0.1899, 0.3849]], "relaxed_in": "r²SCAN", "starting_structure": "a calculated one from the Open Quantum Materials Database", "slab": {"atoms": 80, "thickness_A": 18.7, "surface_cell": {"a": 6.29, "b": 7.5, "gamma": 90.0}}}, "values": {"mean_surface_energy_J_per_m2": null, "ionisation_energy_eV": null, "electron_affinity_eV": null}, "ground_state": {"method": "r²SCAN", "program": "dft", "energy_above_hull_meV_per_atom": 0, "magnetic_order": "none"}, "notes_on_the_results": {"notes": ["As cut, the slab has an electric field inside, from a polar cut or from charge that passes between its sides, and it wasn't relaxed. Another termination of this face needn't have one. Such a field tilts a slab's levels, and makes its energy depend on its thickness. So its figures are unreliable, and none is given as a value."], "on_the_method": {"known_error": "None applies, since it gives no value."}}, "run_times": {"this_property": ["The learned potential PET-OMat, first guess at the structure, which DFT may not use (8 atoms): 7 s on 4 vCPUs (AMD EPYC).", "The learned potential PET-OMat, screening and relaxations of candidate slabs, 4 runs (at most 128 atoms): from 42 s (1 face) to 6.1 min (13 faces) on 16 vCPUs, summing to 8.6 min.", "r²SCAN relaxation in a fixed cell, 6 runs (cell with vacuum): from 11 s (24 atoms, 24 k-points, 4 steps) to 21 s (48 atoms, 12 k-points, 5 steps) on 16 vCPUs (AMD EPYC), summing to 1.7 min.", "r²SCAN single point, 13 runs: from 8 s (8 atoms, 140 k-points) to 38 s (32 atoms, 16 k-points, cell with vacuum) on 4 vCPUs (AMD EPYC), summing to 4.4 min.", "r²SCAN single point, 10 runs: from 18 s (48 atoms, 16 k-points, cell with vacuum) to 2.6 min (80 atoms, 72 k-points, cell with vacuum) on 16 vCPUs (AMD EPYC), summing to 9.1 min.", "r²SCAN single point with band energies, 3 runs (cell with vacuum): from 27 s (48 atoms, 16 k-points, bands at 22 k-points) to 29 s (32 atoms, 28 k-points, bands at 37 k-points) on 16 vCPUs (AMD EPYC), summing to 84 s.", "r²SCAN single point with band energies (8 atoms, 108 k-points, bands at 1 k-point): 6 s on 4 vCPUs (AMD EPYC).", "HSE06 single point with band energies (8 atoms, 108 k-points, bands at 4 k-points): 15 s on 16 vCPUs (AMD EPYC).", "HSE06 single point, 3 runs (cell with vacuum): from 49 s (24 atoms, 12 k-points) to 3.8 min (32 atoms, 6 k-points) on 16 vCPUs (AMD EPYC), summing to 5.4 min.", "Together these used 7.3 vCPU-hours.", "These runs were for 6 cuts of its faces together."]}}